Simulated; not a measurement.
{"formula": "YCo4Au3O12", "space_group": "Im-3", "property": "orbital make-up of the electronic states", "method": {"name": "r²SCAN+U (U = 2.3 eV on Co), with Löwdin's projections of the states", "program": "our DFT code", "known_error": "In our tests on eleven compounds of Cr to Ni, VASP's U, which acts on other orbitals than our DFT code's, gave the d states 1 to 9 points more of the valence edge, in one made the lowest empty state another band's, and moved the d states' centre up by up to 0.4 eV and the anion's p down by up to 0.6 in the five where those were compared, while another choice of orbitals often changes a share by 10 to 60% of itself."}, "notes": ["Our DFT code projects the states on free atoms' orbitals, made orthogonal by Löwdin's method, and our own script averages over energy, so counts and shares are approximate.", "A shell's centre is the mean energy of the middle 80% of its filled states, over all its element's atoms, and its marks are the means around their 10% and 90% points. Its count includes its share of the bonds, so a formally empty shell has one too.", "What a shell has below the lowest energy that is counted, as in the 2s bands of N, O and F, is left out, so its count can be short.", "Energies are from the valence-band top, and states are counted down to −12 eV. A shell may have gaps between its marks, so its centre is a mean and needn't be a level. Weight in a distant band can pull a mark far out, and the centre too.", "The U lowers the filled states of the shell that it acts on and raises the empty ones, so these figures depend on its size.", "The shares of the highest filled and the lowest empty state are means over any states that are degenerate with them. Those within 0.3 eV can differ, since a flatter band nearby can outweigh that state.", "The rest of the states lies in shells that aren't named, such as most elements' outer s, or in no orbital, as between the atoms. Most metals' empty p shells aren't projected on, so their neighbours' counts and shares take in part of that weight.", "The d shell of Y is wide enough to take in part of the neighbours' states, so its weight in the filled states can be too high.", "These states are calculated without spin–orbit coupling, which would split Au 5d.", "The remaining notes are on the crystal's structure and ground state.", "In a compound of low-spin Fe, Co or Ni without moments, the gap in r²SCAN+U can be too wide as well as too narrow."], "values": {"filled_shells": {"Y 4d": {"electrons_per_atom": 1.1, "centre_eV": -3.44, "lower_mark_eV": -6.9, "upper_mark_eV": -0.6}, "Co 3d": {"electrons_per_atom": 7.1, "centre_eV": -2.61, "lower_mark_eV": -5.4, "upper_mark_eV": -0.8}, "Au 5d": {"electrons_per_atom": 8.8, "centre_eV": -3.68, "lower_mark_eV": -6.7, "upper_mark_eV": -1.1}, "O 2p": {"electrons_per_atom": 5.0, "centre_eV": -3.6, "lower_mark_eV": -6.6, "upper_mark_eV": -0.7}}, "shares_within_0.3_eV_of_the_valence_band_top_percent": {"O 2p": 51, "Au 5d": 25, "Co 3d": 20, "the rest": 4}, "shares_within_0.3_eV_of_the_conduction_band_bottom_percent": {"Co 3d": 72, "O 2p": 14, "Au 5d": 5, "the rest": 9}, "shares_of_the_highest_filled_state_percent": {"O 2p": 48, "Au 5d": 25, "Co 3d": 21, "the rest": 6}, "shares_of_the_lowest_empty_state_percent": {"Co 3d": 82, "O 2p": 8, "Au 5d": 1, "the rest": 9}}, "structure": {"cell": {"a": 7.317}, "sites": [["Y", "2a", 0, 0, 0], ["Co", "8c", 0.25, 0.25, 0.25], ["Au", "6b", 0, 0.5, 0.5], ["O", "24g", 0, 0.1765, 0.2913]], "relaxed_in": "r²SCAN+U (U = 2.3 eV on Co)", "starting_structure": "a calculated one from the Open Quantum Materials Database"}, "ground_state": {"method": "r²SCAN+U", "program": "our DFT code", "energy_above_hull_meV_per_atom": 12, "magnetic_order": "none"}, "run_times": {"this_property": ["Our DFT code, r²SCAN+U single point with density of states (20 atoms, 5×5×5 k-mesh, 11×11×11 k-mesh for the density of states): 61 s on 16 vCPUs (Intel Xeon)."]}}